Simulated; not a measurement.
{"formula": "Rb2PoI6", "space_group": "I4/m", "property": "effective masses", "method": {"name": "r²SCAN+rVV10 without spin–orbit coupling or phonons, as the bare bands' conductivity masses, averaged over each edge's carriers at 300 K", "program": "The DFT code and BoltzTraP2 26.3.1", "known_error": "Without spin–orbit coupling, masses in compounds of Tl, Pb, Bi, Po or At can be far off, and in our tests on two lead chalcogenides were about four times the measured ones or more."}, "notes": ["A carrier's mass is the harmonic mean over directions.", "The distance to the next band is the least at one k-point, among the states within 0.1 eV of the edge.", "Spin–orbit coupling on its heavy atoms can change the masses markedly.", "Values are capped at 50 mₑ. A heavier mass is only rough, and the interpolation's noise can make it far too light.", "Coordinates of k are in the reciprocal axes of the conventional cell.", "The remaining notes are on the crystal's structure and ground state.", "Nearly all the compounds of Po from which the hull is built are copies of like elements' compounds, so a missing competing phase is likelier than usual.", "Without spin–orbit coupling, the gap in r²SCAN+rVV10 of a compound of Pb, Bi or Po can be far wider than the real one, as it is in PbTe and Bi₂Te₃.", "With spin–orbit coupling a gap in r²SCAN+rVV10 is usually too narrow, so it needn't be nearer the real one than the gap without."], "caution": "Some of these results are doubtful; see the notes after them.", "values": {"electron_mass_mₑ": 0.55, "electron_masses_by_direction_mₑ": {"in the ab plane": 0.6, "along c": 0.48}, "electron_density_of_states_mass_mₑ": 1.4, "effective_density_of_conduction_states_at_300_K_per_cm3": 4.2e+19, "conduction_bottom_at": "zone-boundary point k = (0.5, 0, 0.5)", "distance_to_the_next_conduction_band_eV": 0.65, "hole_mass_mₑ": 1.3, "hole_masses_by_direction_mₑ": {"in the ab plane": 0.89, "along c": "over 50"}, "hole_density_of_states_mass_mₑ": 5.5, "effective_density_of_valence_states_at_300_K_per_cm3": 3.3e+20, "valence_top_at": "zone-boundary point k = (0.5, 0.5, 0.5)", "distance_to_the_next_valence_band_eV": 0.01}, "structure": {"cell": {"a": 8.006, "c": 12.275}, "sites": [["Rb", "4d", 0, 0.5, 0.25], ["Po", "2a", 0, 0, 0], ["I", "4e", 0, 0, 0.2453], ["I", "8h", 0.2027, 0.3154, 0]], "relaxed_in": "r²SCAN+rVV10", "starting_structure": "a guess, made by putting other elements into another crystal's structure, with its cell estimated from like compounds, by learned potentials and a fit to DFT's volumes"}, "ground_state": {"method": "r²SCAN+rVV10", "program": "dft", "energy_above_hull_meV_per_atom": 0, "magnetic_order": "none"}, "notes_on_the_results": {"notes": ["Holes, whose edge lies at the zone-boundary point k = (0.5, 0.5, 0.5): 0.89 mₑ in the ab plane and 63 along c, with a harmonic mean of 1.33. Their density-of-states mass, with all bands and valleys, is 5.52 mₑ. At the edge's own wavevector, the next band lies 0.46 eV lower. Among the states within 0.1 eV of the edge, that vertical distance falls to about 0.01 eV.", "With spin–orbit coupling the conduction bottom is at Γ, so the electrons' masses may differ from these."]}, "run_times": {"this_property": ["r²SCAN+rVV10 single point with band energies (9 atoms, 3×3×3 k-mesh, bands at 21 k-points): 16 s on 4 vCPUs (AMD EPYC).", "r²SCAN+rVV10 single point with band energies, 5 runs (9 atoms, 3×3×3 k-mesh): from 15 s (bands at 159 k-points) to 26 s (bands at 320 k-points) on 16 vCPUs (AMD EPYC), summing to 1.8 min.", "BoltzTraP2, band interpolation and Boltzmann transport (9 atoms, 8 bands, 609 irreducible k-points): 16 s on 4 vCPUs (AMD EPYC).", "Together these used 31 vCPU-minutes."]}}